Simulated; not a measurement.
{"formula": "Ca2MnGe2", "space_group": "C2/m", "property": "relaxed structure and formation energy", "method": {"name": "r²SCAN", "program": "dft", "known_error": "On magnetic metals in our tests, it missed measured formation enthalpies by 0.08 eV per atom and volumes by 2% on average. Its competing phases and elements may have used any of our builds. Put on one zero, their energies agreed within 0.13 meV per atom in nine of ten, but about one magnetic run in fifty ended in another state."}, "notes": ["A learned potential took the relaxation's first steps, and DFT finished it. No distortion of lower symmetry was looked for, except any that an order of spins or orbitals brings, so the crystal may be unstable against one.", "The hull is built from a list of measured and predicted phases of these elements, in the same method. Most of those were relaxed by a learned potential and then loosely by DFT, which in a few left the potential's cell as it was.", "In our tests the cohesive energies of 22 transition metals missed by 0.4 eV per atom on average, and a compound carries its elements' errors in proportion.", "A label such as Ca1 counts that element's sites, in the structure's order.", "The formation energy is relative to fcc Ca, antiferromagnetic δ-Mn (lower in r²SCAN than its usual form) and diamond Ge.", "Our list of phases has no other structure of this formula, so none was compared.", "r²SCAN can give a metal moments that are too large, or that the real one lacks, and can choose the wrong order."], "caution": "Some of these results are doubtful; see the notes after them.", "values": {"formation_energy_eV_per_atom": -0.625, "energy_above_hull_meV_per_atom": 50, "cohesive_energy_eV_per_atom": 3.66, "band_gap_eV": 0.0, "states_at_fermi_level_per_eV_per_atom": 0.24, "unenhanced_sommerfeld_coefficient_mJ_per_K2_per_mol_of_atoms": 0.57, "density_g_per_cm3": 4.14, "volume_Å3_per_atom": 22.47, "magnetic_order": "antiferromagnetic", "kind_of_order_is_decided_in_this_method": true, "net_moment_μB_per_formula_unit": 0.0, "dimensions_of_bonding": 3, "is_polar": false, "nearest_neighbours_Å": {"Mn–Ge": 2.58, "Ge–Ge": 2.64, "Ca–Ge": 3.05}, "neighbours": {"Ca1": "6 Ge (2 at 3.06, 2 at 3.15 and 2 at 3.19 Å), 4 Mn (2 at 3.20, 1 at 3.22 and 1 at 3.33 Å) and 4 Ca (1 at 3.67, 2 at 3.78 and 1 at 3.79 Å) [1 more Ge at 3.67 Å]", "Ca2": "6 Ge at 3.05 to 3.33 Å, 2 Mn at 3.45 Å and 7 Ca at 3.51 to 3.91 Å", "Mn": "4 Ge (1 at 2.58, 2 at 2.61 and 1 at 2.65 Å), 6 Ca at 3.20 to 3.45 Å and 2 Mn at 3.27 Å", "Ge1": "3 Mn (1 at 2.58 and 2 at 2.61 Å), 1 Ge at 2.66 Å and 5 Ca (1 at 3.05, 2 at 3.15 and 2 at 3.19 Å) [1 more Ca at 3.67 Å]", "Ge2": "1 Ge at 2.64 Å, 1 Mn at 2.65 Å (Ge–Ge–Mn 117°) and 7 Ca at 3.06 to 3.33 Å"}, "lowest_mixture_of_other_formulas": [{"formula": "CaMnGe", "space_group": "P4/nmm", "share_of_atoms": 0.6, "formation_energy_eV_per_atom": -0.62, "structure_is_from": "the Materials Project"}, {"formula": "CaGe", "space_group": "Cmcm", "share_of_atoms": 0.4, "formation_energy_eV_per_atom": -0.757, "structure_is_from": "the Materials Project"}], "energy_above_that_mixture_meV_per_atom": 50}, "structure": {"cell": {"a": 11.105, "b": 4.424, "c": 10.515, "beta": 119.56}, "sites": [["Ca", "4i", 0.0073, 0, 0.1784], ["Ca", "4i", 0.1815, 0, 0.6041], ["Mn", "4i", 0.2794, 0, 0.1264], ["Ge", "4i", 0.3628, 0, 0.9364], ["Ge", "4i", 0.4877, 0, 0.6184]], "relaxed_in": "r²SCAN", "before_relaxation": {"source": "a calculated one from the Alexandria database", "space_group": "C2/m", "cell": {"a": 11.116, "b": 4.414, "c": 10.467, "beta": 119.14}, "sites": [["Ca", "4i", 0.0029, 0, 0.1742], ["Ca", "4i", 0.1818, 0, 0.603], ["Mn", "4i", 0.2784, 0, 0.129], ["Ge", "4i", 0.3517, 0, 0.9332], ["Ge", "4i", 0.4883, 0, 0.62]]}}, "notes_on_the_results": {"notes": ["The states at the Fermi level are averaged over about 0.1 eV. Its bands overlap so little that this average may be what gives it most of them, so they and the Sommerfeld coefficient are only rough.", "Against the structure on which the magnetic orders were first compared, the lowest one's relaxation strains the crystal by up to 1.3% and shifts atoms by up to 0.09 Å.", "Any gap is under 0.05 eV, as the valence and conduction bands touch or nearly do."]}, "run_times": {"relaxation_and_ground_state": ["The learned potential PET-OMat, first guess at the structure, which DFT may not use (10 atoms): 8 s on 4 vCPUs (AMD EPYC).", "r²SCAN single point (10 atoms, 48 k-points, spin-polarised): 13 s on 4 vCPUs (AMD EPYC).", "r²SCAN single point, 17 runs (spin-polarised): from 10 s (20 atoms, 120 k-points, light settings) to 33 s (20 atoms, 216 k-points) on 16 vCPUs (AMD EPYC), summing to 5.1 min.", "r²SCAN relaxation, 3 runs (spin-polarised, 6 steps): from 22 s (10 atoms, 200 k-points) to 50 s (20 atoms, 96 k-points) on 16 vCPUs (AMD EPYC), summing to 1.7 min.", "r²SCAN single point with band energies, 3 runs (20 atoms, 216 k-points, spin-polarised): from 35 s (bands at 15 k-points) to 99 s (bands at 170 k-points) on 16 vCPUs (AMD EPYC), summing to 3.4 min.", "Together these used 2.7 vCPU-hours."]}}